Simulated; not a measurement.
{"material": "amorphous In₄₆Sn₂₈Zn₁₈Ga₈ oxide", "family": "amorphous oxide semiconductors", "design": {"base": "In", "second": "Ga", "second_percent": 8, "third": "Zn", "third_percent": 18, "fourth": "Sn", "fourth_percent": 28}, "nominal_atomic_percent": {"Ga": 3.14, "In": 18.04, "O": 60.78, "Sn": 10.98, "Zn": 7.06}, "method": "One cell of this glass, which learned potentials quenched from the melt and DFT then relaxed. One cell's values scatter about the glass's. Springs kept the hot anions from pairing. So fast a quench leaves more disorder than a real glass has, and the composition may really crystallise or unmix. VASP then calculated the cells in r²SCAN+rVV10 at one k-point, without spin. A cell counts as relaxed if no force is over 0.15 eV/Å. A learned potential proposes how the ions follow a strain or a field, and directions in which it slides are pinned. That can leave one cell's modulus a fifth too high. The moduli are Voigt's averages, an upper bound. Neighbours are counted within 1.32 times the cation's usual distance to its three nearest anions, and their means are over the cations. The mean bond length averages each kind of bond's median. The formation energy is from the elements' crystals and molecules, whose runs had their own cutoff and k-meshes, with no correction. The electrons' responses are plain r²SCAN's. ε∞ is from our DFT code, by perturbation theory on a 3×3×3 mesh, with the cells as VASP had relaxed them. The ions' part of κ is VASP's, with Born charges from a finite field at one k-point. The spectrum is VASP's, of independent electrons on a 3×3×3 mesh, with the empty bands raised by HSE06's shift. Tauc's line is fitted where α is 30,000 to 200,000 per cm, and no gap is given where it ends well below the cells' lowest transitions. The index is at 633 nm, from our DFT code's ε∞, with that spectrum's dispersion.", "check_against_measurements": {"summary": "Against measurements on dense films and bulk glasses of oxides and oxynitrides, this method's mean error, and its root-mean-square error in a change, were: density 1% low and 5% (45 cases); Young's modulus 18% low and 21% (29 cases); index 1% high and 3% (34 cases); dielectric constant κ 3% low and 37% (76 cases); Tauc gap 13% low and 23% (31 cases, and 1 with no value). Over amorphous materials of all sorts, they were 1% high and 2% for 50 bond lengths, and 1% high and 13% for 53 coordination numbers. No formation energy or thermal conductivity was compared. Those cases had ε∞ from VASP's finite field at one k-point, so the index and κ with our DFT code's ε∞ haven't been compared with measurements.", "properties": {"density": {"bar": "met", "least_change_taken_as_resolved": "12%"}, "Young's modulus": {"bar": "missed, with an error in a change of 21% (23% among films), against a bar of 11% and 64% for predicting no change", "least_change_taken_as_resolved": "26%"}, "refractive index": {"bar": "missed, with an error in a change of 4.1% among films, against a bar of 3.5% and 19% for predicting no change", "least_change_taken_as_resolved": "7%"}, "dielectric constant κ": {"bar": "missed, with an error in a change of 37% (45% among films), against a bar of 15% and 90% for predicting no change", "least_change_taken_as_resolved": "57%"}, "mean bond length": {"bar": "missed, with an error in a change of 2.7% among films, against a bar of 2% and 22% for predicting no change", "least_change_taken_as_resolved": "4%"}, "mean coordination number": {"bar": "missed, with an error in a change of 13% (15% among films), against a bar of 10% and 69% for predicting no change", "least_change_taken_as_resolved": "17%"}}}, "atoms_in_the_cell": {"Ga": 4, "In": 18, "O": 62, "Sn": 11, "Zn": 7}, "density_g_per_cm3": 6.441, "youngs_modulus_gpa": 108.728, "mean_coordination": 5.4, "mean_bond_length_angstrom": 2.081, "formation_energy_ev_per_atom": -1.775, "static_dielectric_constant": 13.707, "refractive_index": 2.124, "bulk_modulus_gpa": 114.347, "shear_modulus_gpa": 40.524, "electronic_dielectric_constant": 4.274, "hse06_gap_between_levels_at_gamma_ev": 2.385, "failures": [], "structure_from_the_learned_potential": {"cubic_cell_side_angstrom": 10.987, "positions_angstrom": {"Ga": [[4.835, 10.702, 7.605], [7.571, 1.125, 3.173], [0.291, 5.857, 4.579], [3.172, 4.698, 3.543]], "In": [[10.095, 0.938, 5.957], [1.356, 3.716, 6.256], [1.436, 1.779, 2.701], [2.888, 7.42, 5.115], [3.157, 2.884, 0.4], [9.618, 3.686, 3.073], [8.912, 3.744, 8.641], [5.441, 5.412, 10.349], [5.559, 9.76, 10.685], [2.281, 6.628, 10.918], [8.191, 0.45, 8.838], [2.1, 10.668, 5.515], [4.108, 7.767, 7.937], [6.308, 3.909, 2.303], [2.281, 9.575, 2.274], [8.082, 9.198, 1.688], [0.445, 0.188, 10.718], [4.472, 4.358, 7.004]], "O": [[2.124, 7.337, 8.951], [8.732, 0.165, 2.111], [2.585, 8.826, 6.817], [7.803, 9.827, 10.337], [1.514, 7.96, 1.308], [8.025, 2.735, 2.018], [1.762, 10.798, 9.086], [9.765, 1.104, 10.039], [5.288, 9.409, 6.378], [9.072, 10.249, 5.017], [3.239, 3.68, 5.108], [4.893, 5.268, 3.09], [2.733, 3.549, 7.816], [5.739, 2.951, 6.006], [3.446, 0.74, 6.898], [0.52, 0.794, 4.316], [10.955, 4.357, 8.605], [6.402, 10.489, 3.475], [1.873, 9.054, 4.203], [4.421, 9.544, 9.017], [5.782, 2.014, 3.229], [0.223, 10.064, 6.646], [3.492, 0.583, 4.048], [5.677, 6.77, 8.793], [5.825, 0.698, 0.525], [8.613, 1.974, 4.523], [9.905, 8.702, 2.727], [2.325, 4.585, 10.563], [10.891, 2.885, 1.548], [9.063, 7.622, 0.492], [10.024, 7.108, 5.138], [5.498, 3.967, 8.819], [0.711, 10.885, 1.761], [6.784, 5.632, 1.086], [4.234, 6.632, 0.592], [10.521, 7.756, 7.855], [8.379, 6.595, 9.147], [7.954, 4.757, 7.077], [1.305, 5.859, 6.23], [1.986, 6.122, 3.698], [3.802, 1.668, 9.716], [0.223, 5.994, 0.16], [9.28, 4.124, 10.723], [6.132, 0.704, 8.43], [3.057, 1.109, 1.473], [7.795, 4.566, 4.117], [0.833, 1.795, 6.924], [7.595, 7.738, 5.98], [4.238, 6.34, 6.382], [4.644, 7.977, 3.88], [1.269, 2.2, 10.233], [10.891, 9.208, 9.989], [7.202, 7.684, 3.301], [8.736, 2.071, 7.191], [8.679, 9.622, 7.86], [2.508, 3.54, 2.342], [4.183, 9.639, 1.57], [6.353, 8.353, 0.941], [10.12, 5.783, 2.91], [7.633, 2.394, 9.79], [5.205, 3.477, 0.456], [10.887, 3.995, 4.746]], "Sn": [[2.268, 1.67, 8.412], [9.544, 8.721, 6.222], [5.464, 7.069, 2.188], [7.666, 3.296, 5.758], [10.678, 7.248, 1.654], [5.695, 2.163, 9.858], [1.111, 9.073, 8.278], [4.758, 0.434, 2.341], [6.28, 8.853, 4.768], [9.079, 8.429, 9.513], [0.344, 4.008, 10.673]], "Zn": [[0.544, 6.095, 7.999], [10.278, 10.504, 3.272], [8.405, 5.841, 0.002], [7.2, 6.556, 7.574], [8.377, 6.467, 4.296], [8.873, 2.107, 0.427], [4.398, 2.027, 4.951]]}}, "structure_relaxed_by_dft": {"cubic_cell_side_angstrom": 10.956, "positions_angstrom": {"Ga": [[4.821, 10.682, 7.579], [7.557, 1.121, 3.153], [0.284, 5.844, 4.562], [3.162, 4.684, 3.536]], "In": [[10.059, 0.94, 5.941], [1.333, 3.714, 6.264], [1.431, 1.772, 2.695], [2.873, 7.4, 5.099], [3.153, 2.881, 0.396], [9.59, 3.669, 3.06], [8.872, 3.766, 8.62], [5.428, 5.397, 10.328], [5.55, 9.729, 10.651], [2.271, 6.614, 10.887], [8.18, 0.45, 8.814], [2.082, 10.635, 5.501], [4.092, 7.746, 7.913], [6.287, 3.899, 2.312], [2.294, 9.548, 2.287], [8.063, 9.172, 1.685], [0.464, 0.181, 10.697], [4.465, 4.347, 6.979]], "O": [[2.11, 7.314, 8.918], [8.731, 0.169, 2.086], [2.572, 8.812, 6.795], [7.784, 9.804, 10.309], [1.51, 7.963, 1.291], [7.999, 2.729, 2.006], [1.77, 10.764, 9.052], [9.76, 1.095, 9.998], [5.263, 9.393, 6.343], [9.008, 10.228, 5.007], [3.212, 3.657, 5.1], [4.879, 5.265, 3.094], [2.731, 3.549, 7.804], [5.719, 2.923, 5.997], [3.443, 0.762, 6.853], [0.517, 0.798, 4.315], [10.929, 4.336, 8.562], [6.394, 10.456, 3.444], [1.83, 9.017, 4.198], [4.401, 9.52, 8.99], [5.758, 2.01, 3.234], [0.203, 10.035, 6.627], [3.475, 0.546, 4.022], [5.654, 6.766, 8.786], [5.829, 0.702, 0.522], [8.6, 1.969, 4.506], [9.875, 8.675, 2.739], [2.333, 4.578, 10.509], [10.861, 2.865, 1.54], [9.053, 7.604, 0.494], [9.983, 7.085, 5.125], [5.503, 3.961, 8.788], [0.722, 10.854, 1.765], [6.762, 5.615, 1.1], [4.216, 6.616, 0.594], [10.483, 7.724, 7.834], [8.349, 6.55, 9.132], [7.925, 4.756, 7.041], [1.319, 5.857, 6.205], [1.971, 6.115, 3.66], [3.806, 1.654, 9.682], [0.229, 5.972, 0.169], [9.263, 4.108, 10.698], [6.128, 0.709, 8.396], [3.053, 1.103, 1.458], [7.757, 4.547, 4.103], [0.826, 1.784, 6.912], [7.555, 7.714, 5.969], [4.239, 6.327, 6.355], [4.616, 7.976, 3.864], [1.274, 2.191, 10.204], [10.857, 9.187, 9.959], [7.178, 7.66, 3.291], [8.711, 2.076, 7.173], [8.637, 9.585, 7.836], [2.486, 3.536, 2.326], [4.187, 9.607, 1.547], [6.35, 8.31, 0.917], [10.087, 5.756, 2.893], [7.63, 2.394, 9.767], [5.196, 3.47, 0.461], [10.843, 3.975, 4.746]], "Sn": [[2.266, 1.67, 8.388], [9.502, 8.694, 6.2], [5.442, 7.061, 2.182], [7.637, 3.279, 5.741], [10.66, 7.232, 1.662], [5.694, 2.163, 9.832], [1.097, 9.048, 8.249], [4.753, 0.438, 2.321], [6.268, 8.838, 4.746], [9.05, 8.393, 9.49], [0.349, 3.995, 10.635]], "Zn": [[0.568, 6.08, 7.987], [10.264, 10.472, 3.271], [8.388, 5.816, 0.04], [7.166, 6.541, 7.557], [8.333, 6.436, 4.298], [8.867, 2.07, 0.438], [4.357, 1.99, 4.969]]}}, "run_times": ["r²SCAN response to a field in our DFT code, 4 runs (97 to 102 atoms): 28 to 32 s each on one H100."]}